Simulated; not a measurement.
{"material": "Hf₂Ni on N-terminated diamond(001)", "family": "contacts to diamond", "design": {"semiconductor": "diamond", "face": "(001)", "contact": "Hf2Ni", "termination": "N"}, "name": "Hf₂Ni on N-terminated diamond(001)", "semiconductor": "diamond", "semiconductor_face": "(001)", "contact": "Hf2Ni", "contact_structure": "relaxed from COD 1524523", "contact_space_group": "I4/mcm", "spin": "none, so any magnetic order is left out", "terminating_element": "N", "segregated_element": null, "method": "Periodic cells of alternating semiconductor and contact, each with two interfaces and its own orientation of the contact, which takes the strain. The learned potential PET-MAD chose each cell's endings and arrangement. Our DFT code then relaxed all but the semiconductor's middle in r²SCAN (PAW, 480 eV). A barrier joins r²SCAN's Fermi level to the bulk's HSE06 band edges through the electrostatic potential in that middle, with spin–orbit coupling in the valence edge. It and the interface energy are means of the cell's two interfaces. The interface energy is against the bulk semiconductor and the strained contact, whose strain energy is the learned potential's, at the chemical potentials given, which are in the middle of any range that is left free, and against the pure element for any added atoms. That with no reservoir has each cell at the potentials that favour it least, of those that the two crystals allow. A relaxation has settled once its forces are under 0.12 eV/Å and the next step promises under 0.03 eV, or once they are under 0.35 eV/Å and two steps have gained under 0.03 eV.", "check_against_measurements": {"summary": "This method failed its comparison with measurements on such contacts. Against published hole barriers of 38 contacts on bare or terminated diamond, it was 0.62 eV off (root mean square), and 0.31 eV too high on average. The difference between two contacts or terminations was 0.66 eV off, which ties with the 0.67 eV of predicting none. Compounds and interface energies are unchecked. That comparison came before terminated faces were made to keep their order, and a rerun of most of those cases was no better. The calculated gap is 5.30 eV, against a measured 5.47 (as quoted by Baumann and Nemanich, Journal of Applied Physics 83, 2072, 1998). So these values are this method's, and aren't known to be a real contact's.", "properties": {}}, "notes": ["every interface is clean and at 0 K; the search lets the outer 3 to 4 Å of each crystal mix, which for a reactive metal can take up most or all of the contact, as that may be only 11 Å thick", "the search is short and can miss the lowest arrangement, and the barriers have no image lowering or band bending", "the k-mesh is shifted to leave out the zone's centre, so states at a band's very edge aren't sampled; a negative barrier means that the Fermi level lies in the band, and its size is rough", "VASP supplied the band edges' small steps from the k-mesh to the true extrema, and the spin–orbit shift", "each face has one terminating atom for each of its outer atoms, and the search favoured arrangements that keep that layer on it under the contact"], "electron_barrier_eV": 3.17, "hole_barrier_eV": 2.13, "hse06_band_gap_eV": 5.3, "interface_energy_J_per_m2": 1.54, "interface_energy_with_no_reservoir_J_per_m2": 1.54, "values_are": "means over the cells", "cells_without_a_result": 0, "barrier_standard_error_eV": 0.15, "barrier_standard_error_is": "from these cells' scatter", "chemical_potentials_against_the_elements_eV": {"C": 0.0, "Hf": -0.24, "Ni": -0.48}, "cells": [{"contact_face": "(101)", "contact_strains_percent": [-0.2, -3.4], "area_angstrom2": 50.7, "formula": "C144Hf24N16Ni12", "electron_barrier_eV": 3.32, "hole_barrier_eV": 1.98, "interface_energy_J_per_m2": 1.5, "rough_electron_barriers_at_the_semiconductors_upper_and_lower_faces_from_the_field_in_its_middle_eV": [3.04, 3.6], "k_mesh": [6, 4, 1], "largest_force_eV_per_angstrom": 0.296, "relaxation_settled": true, "thickest_mixed_layer_angstrom": 0.0, "contact_atoms": 36, "contact_atoms_over_3.6_angstrom_from_the_semiconductors": 24, "structure_from_the_learned_potential": {"lattice_angstrom": [[-5.035, 0.0, 0.0], [-2.518, -10.071, 0.0], [-2.242, -4.402, 30.625]], "species": ["Hf", "Hf", "Ni", "Hf", "Ni", "Hf", "Hf", "Hf", "Hf", "Ni", "Ni", "Hf", "N", "N", "N", "N", "N", "N", "N", "N", "C", "C", "C", "C", "C", "C", "C", "C", "C", "C", "C", "C", "C", "C", "C", "C", "C", "C", "C", "C", "C", "C", "C", "C", "C", "C", "C", "C", "C", "C", "C", "C", "C", "C", "C", "C", "C", "C", "C", "C", "C", "C", "C", "C", "C", "C", "C", "C", "C", "C", "C", "C", "C", "C", "C", "C", "C", "C", "C", "C", "C", "C", "C", "C", "C", "C", "C", "C", "C", "C", "C", "C", "C", "C", "C", "C", "C", "C", "C", "C", "C", "C", "C", "C", "C", "C", "C", "C", "C", "C", "C", "C", "C", "C", "C", "C", "C", "C", "C", "C", "C", "C", "C", "C", "C", "C", "C", "C", "C", "C", "C", "C", "C", "C", "C", "C", "C", "C", "C", "C", "C", "C", "C", "C", "C", "C", "C", "C", "C", "C", "C", "C", "C", "C", "C", "C", "C", "C", "C", "C", "C", "C", "C", "C", "N", "N", "N", "N", "N", "N", "N", "N", "Hf", "Hf", "Ni", "Ni", "Hf", "Hf", "Hf", "Hf", "Ni", "Ni", "Hf", "Hf", "Hf", "Hf", "Ni", "Ni", "Hf", "Hf", "Hf", "Hf", "Ni", "Ni", "Hf", "Hf"], "cartesian_positions_angstrom": [[-6.112, -4.786, -12.148], [-7.313, -9.861, -11.957], [-5.918, -7.613, -11.745], [-3.497, -6.732, -11.767], [-4.831, -2.442, -11.599], [-2.283, -1.713, -11.398], [-3.712, -4.177, -9.868], [-4.108, -8.766, -9.641], [-6.245, -6.175, -9.532], [-6.521, -8.828, -9.477], [-1.211, -3.673, -9.414], [-4.987, -1.301, -9.203], [-4.973, -4.988, -8.465], [-2.492, -4.989, -8.449], [-3.759, -2.614, -7.987], [-6.324, -10.051, -7.971], [-3.785, -7.524, -7.957], [-1.257, 0.008, -7.947], [-6.302, -7.498, -7.935], [-1.224, -2.547, -7.924], [-2.51, -2.526, -7.154], [-2.524, -0.016, -7.138], [-2.551, -7.534, -7.119], [-5.013, -7.539, -7.108], [-5.009, -2.559, -7.09], [-4.623, -5.027, -7.094], [-2.532, -10.042, -7.077], [-2.895, -5.028, -7.087], [-2.552, -6.284, -6.231], [-4.992, -6.283, -6.232], [-2.535, -1.268, -6.241], [-2.546, -3.78, -6.243], [-2.524, -8.785, -6.208], [-5.046, -8.81, -6.232], [-4.982, -3.792, -6.22], [-5.031, -1.267, -6.201], [-6.291, -6.259, -5.373], [-1.254, -3.805, -5.38], [-3.787, -8.812, -5.343], [-6.294, -8.8, -5.334], [-1.268, -1.266, -5.34], [-3.78, -1.251, -5.328], [-3.77, -6.324, -5.304], [-3.761, -3.752, -5.307], [-6.293, -7.535, -4.461], [-1.261, -2.533, -4.463], [-6.295, -5.03, -4.461], [-1.261, 0.004, -4.45], [-6.292, -10.061, -4.444], [-3.776, -5.038, -4.437], [-3.778, -7.565, -4.433], [-3.774, -2.513, -4.433], [-5.036, -10.071, -3.561], [-5.036, -7.553, -3.561], [-5.036, -5.036, -3.561], [-2.518, -10.071, -3.561], [-2.518, -7.553, -3.561], [-2.518, -5.036, -3.561], [-2.518, -2.518, -3.561], [-5.036, -2.518, -3.561], [-5.036, -8.812, -2.67], [-5.036, -6.294, -2.67], [-5.036, -3.777, -2.67], [-2.518, -8.812, -2.67], [-2.518, -6.294, -2.67], [-2.518, -3.777, -2.67], [-2.518, -1.259, -2.67], [-5.036, -1.259, -2.67], [-1.259, -1.259, -1.78], [-3.777, -8.812, -1.78], [-3.777, -6.294, -1.78], [-3.777, -1.259, -1.78], [-6.294, -8.812, -1.78], [-6.294, -6.294, -1.78], [-1.259, -3.777, -1.78], [-3.777, -3.777, -1.78], [-3.777, -10.071, -0.89], [-3.777, -7.553, -0.89], [-3.777, -5.036, -0.89], [-3.777, 0.0, -0.89], [-6.294, -7.553, -0.89], [-6.294, -5.036, -0.89], [-1.259, -2.518, -0.89], [-3.777, -2.518, -0.89], [-5.036, -2.518, 0.0], [-2.518, -10.071, 0.0], [-2.518, -7.553, 0.0], [-2.518, -2.518, 0.0], [-5.036, -10.071, 0.0], [-5.036, -7.553, 0.0], [-5.036, -5.036, 0.0], [-2.518, -5.036, 0.0], [-5.036, -1.259, 0.89], [-2.518, -8.812, 0.89], [-2.518, -6.294, 0.89], [-2.518, -1.259, 0.89], [-5.036, -8.812, 0.89], [-5.036, -6.294, 0.89], [-5.036, -3.777, 0.89], [-2.518, -3.777, 0.89], [-3.777, -3.777, 1.78], [-3.777, -1.259, 1.78], [-6.294, -8.812, 1.78], [-1.259, -3.777, 1.78], [-1.259, -1.259, 1.78], [-3.777, -8.812, 1.78], [-3.777, -6.294, 1.78], [-6.294, -6.294, 1.78], [-3.777, -2.518, 2.67], [-6.294, -10.071, 2.67], [-6.294, -7.553, 2.67], [-1.259, -2.518, 2.67], [-3.777, -10.071, 2.67], [-3.777, -7.553, 2.67], [-3.777, -5.036, 2.67], [-1.259, -5.036, 2.67], [-2.518, -5.036, 3.561], [-2.518, -2.518, 3.561], [-5.036, -10.071, 3.561], [-5.036, -5.036, 3.561], [-5.036, -2.518, 3.561], [-2.518, -10.071, 3.561], [-2.518, -7.553, 3.561], [-5.036, -7.553, 3.561], [-5.04, -3.778, 4.443], [-5.038, -1.259, 4.443], [-2.512, -8.808, 4.449], [-2.515, -3.778, 4.45], [-5.033, -8.81, 4.45], [-2.518, -6.294, 4.448], [-5.04, -6.298, 4.45], [-2.514, -1.258, 4.452], [-1.254, -1.26, 5.34], [-1.256, -3.77, 5.343], [-3.779, -6.297, 5.333], [-6.288, -8.81, 5.336], [-3.77, -8.809, 5.342], [-3.786, -3.784, 5.329], [-3.783, -1.255, 5.331], [-6.296, -6.296, 5.345], [-1.247, 0.001, 6.236], [-3.77, -7.555, 6.239], [-3.79, -2.521, 6.213], [-1.253, -2.513, 6.235], [-6.29, -10.069, 6.221], [-1.266, -5.032, 6.232], [-6.286, -7.556, 6.233], [-3.789, -5.038, 6.22], [-2.538, -2.517, 7.083], [-5.031, -10.064, 7.091], [-2.538, -5.036, 7.097], [-5.028, -7.538, 7.112], [-2.498, -7.577, 7.124], [-7.532, -10.068, 7.13], [-5.034, -2.519, 7.133], [-5.044, -5.037, 7.131], [-2.525, -1.28, 7.966], [-2.565, -3.751, 7.98], [-2.498, -6.318, 7.99], [-5.016, -8.782, 7.985], [-5.017, -1.246, 8.027], [-5.044, -6.283, 8.034], [-5.073, -3.795, 8.042], [-2.464, -8.831, 8.062], [-3.746, -1.262, 8.841], [-1.265, -1.288, 8.851], [-3.729, -8.815, 8.85], [-6.312, -6.294, 8.851], [-1.346, -3.784, 8.862], [-3.833, -3.754, 8.864], [-3.769, -6.328, 8.874], [-6.204, -8.794, 8.891], [-2.353, -0.014, 10.152], [-2.66, -5.023, 10.151], [-1.49, -2.552, 10.299], [-3.561, -7.626, 10.334], [-4.19, -2.356, 10.669], [-5.973, -7.327, 10.726], [-7.172, -9.666, 12.368], [-5.671, -4.578, 12.427], [-4.629, -8.867, 12.514], [-3.197, -3.909, 12.544], [-3.201, -6.547, 12.828], [-2.009, -1.51, 12.86], [-5.792, -7.232, 14.393], [-4.527, -2.225, 14.343], [-5.816, -9.91, 14.646], [-4.476, -4.929, 14.718], [-3.298, -9.153, 15.042], [-1.969, -4.19, 15.056], [-3.277, -6.568, 16.502], [-1.955, -1.556, 16.326], [-4.507, -0.817, 16.69], [-5.782, -5.821, 16.883], [-5.794, -8.492, 17.111], [-4.464, -3.509, 17.055]]}, "structure_relaxed_in_r2scan": {"lattice_angstrom": [[-5.035, 0.0, 0.0], [-2.518, -10.071, 0.0], [-2.264, -4.42, 30.731]], "species": ["Hf", "Hf", "Ni", "Hf", "Ni", "Hf", "Hf", "Hf", "Hf", "Ni", "Ni", "Hf", "N", "N", "N", "N", "N", "N", "N", "N", "C", "C", "C", "C", "C", "C", "C", "C", "C", "C", "C", "C", "C", "C", "C", "C", "C", "C", "C", "C", "C", "C", "C", "C", "C", "C", "C", "C", "C", "C", "C", "C", "C", "C", "C", "C", "C", "C", "C", "C", "C", "C", "C", "C", "C", "C", "C", "C", "C", "C", "C", "C", "C", "C", "C", "C", "C", "C", "C", "C", "C", "C", "C", "C", "C", "C", "C", "C", "C", "C", "C", "C", "C", "C", "C", "C", "C", "C", "C", "C", "C", "C", "C", "C", "C", "C", "C", "C", "C", "C", "C", "C", "C", "C", "C", "C", "C", "C", "C", "C", "C", "C", "C", "C", "C", "C", "C", "C", "C", "C", "C", "C", "C", "C", "C", "C", "C", "C", "C", "C", "C", "C", "C", "C", "C", "C", "C", "C", "C", "C", "C", "C", "C", "C", "C", "C", "C", "C", "C", "C", "C", "C", "C", "C", "N", "N", "N", "N", "N", "N", "N", "N", "Hf", "Hf", "Ni", "Ni", "Hf", "Hf", "Hf", "Hf", "Ni", "Ni", "Hf", "Hf", "Hf", "Hf", "Ni", "Ni", "Hf", "Hf", "Hf", "Hf", "Ni", "Ni", "Hf", "Hf"], "cartesian_positions_angstrom": [[-6.073, -4.757, -12.218], [-7.253, -9.843, -11.954], [-5.842, -7.659, -11.739], [-3.483, -6.656, -11.832], [-4.734, -2.446, -11.681], [-2.192, -1.798, -11.441], [-3.723, -4.175, -9.886], [-4.064, -8.74, -9.686], [-6.255, -6.169, -9.534], [-6.497, -8.833, -9.461], [-1.218, -3.62, -9.483], [-4.994, -1.306, -9.206], [-4.968, -5.0, -8.48], [-2.51, -4.99, -8.466], [-3.76, -2.606, -7.999], [-6.324, -10.071, -7.979], [-3.791, -7.528, -7.967], [-1.271, 0.002, -7.977], [-6.308, -7.5, -7.933], [-1.217, -2.541, -7.928], [-2.517, -2.529, -7.154], [-2.53, -0.021, -7.142], [-2.554, -7.532, -7.12], [-5.02, -7.536, -7.113], [-5.008, -2.568, -7.085], [-4.607, -5.035, -7.108], [-2.534, -10.043, -7.093], [-2.907, -5.023, -7.1], [-2.555, -6.276, -6.239], [-4.996, -6.282, -6.238], [-2.53, -1.275, -6.248], [-2.539, -3.779, -6.242], [-2.536, -8.796, -6.226], [-5.042, -8.812, -6.247], [-4.983, -3.8, -6.222], [-5.031, -1.266, -6.216], [-6.293, -6.274, -5.378], [-1.251, -3.809, -5.371], [-3.788, -8.814, -5.341], [-6.298, -8.806, -5.354], [-1.265, -1.264, -5.346], [-3.776, -1.253, -5.333], [-3.775, -6.318, -5.308], [-3.763, -3.754, -5.305], [-6.294, -7.55, -4.464], [-1.262, -2.526, -4.465], [-6.294, -5.042, -4.465], [-1.262, -0.001, -4.451], [-6.294, -10.061, -4.451], [-3.773, -5.036, -4.437], [-3.78, -7.563, -4.436], [-3.772, -2.511, -4.435], [-5.036, -10.071, -3.561], [-5.036, -7.553, -3.561], [-5.036, -5.036, -3.561], [-2.518, -10.071, -3.561], [-2.518, -7.553, -3.561], [-2.518, -5.036, -3.561], [-2.518, -2.518, -3.561], [-5.036, -2.518, -3.561], [-5.036, -8.812, -2.67], [-5.036, -6.294, -2.67], [-5.036, -3.777, -2.67], [-2.518, -8.812, -2.67], [-2.518, -6.294, -2.67], [-2.518, -3.777, -2.67], [-2.518, -1.259, -2.67], [-5.036, -1.259, -2.67], [-1.259, -1.259, -1.78], [-3.777, -8.812, -1.78], [-3.777, -6.294, -1.78], [-3.777, -1.259, -1.78], [-6.294, -8.812, -1.78], [-6.294, -6.294, -1.78], [-1.259, -3.777, -1.78], [-3.777, -3.777, -1.78], [-3.777, -10.071, -0.89], [-3.777, -7.553, -0.89], [-3.777, -5.036, -0.89], [-3.777, 0.0, -0.89], [-6.294, -7.553, -0.89], [-6.294, -5.036, -0.89], [-1.259, -2.518, -0.89], [-3.777, -2.518, -0.89], [-5.036, -2.518, 0.0], [-2.518, -10.071, 0.0], [-2.518, -7.553, 0.0], [-2.518, -2.518, 0.0], [-5.036, -10.071, 0.0], [-5.036, -7.553, 0.0], [-5.036, -5.036, 0.0], [-2.518, -5.036, 0.0], [-5.036, -1.259, 0.89], [-2.518, -8.812, 0.89], [-2.518, -6.294, 0.89], [-2.518, -1.259, 0.89], [-5.036, -8.812, 0.89], [-5.036, -6.294, 0.89], [-5.036, -3.777, 0.89], [-2.518, -3.777, 0.89], [-3.777, -3.777, 1.78], [-3.777, -1.259, 1.78], [-6.294, -8.812, 1.78], [-1.259, -3.777, 1.78], [-1.259, -1.259, 1.78], [-3.777, -8.812, 1.78], [-3.777, -6.294, 1.78], [-6.294, -6.294, 1.78], [-3.777, -2.518, 2.67], [-6.294, -10.071, 2.67], [-6.294, -7.553, 2.67], [-1.259, -2.518, 2.67], [-3.777, -10.071, 2.67], [-3.777, -7.553, 2.67], [-3.777, -5.036, 2.67], [-1.259, -5.036, 2.67], [-2.518, -5.036, 3.561], [-2.518, -2.518, 3.561], [-5.036, -10.071, 3.561], [-5.036, -5.036, 3.561], [-5.036, -2.518, 3.561], [-2.518, -10.071, 3.561], [-2.518, -7.553, 3.561], [-5.036, -7.553, 3.561], [-5.036, -3.778, 4.446], [-5.037, -1.259, 4.446], [-2.512, -8.808, 4.45], [-2.522, -3.777, 4.45], [-5.034, -8.813, 4.451], [-2.519, -6.294, 4.451], [-5.034, -6.297, 4.451], [-2.518, -1.258, 4.449], [-1.255, -1.261, 5.34], [-1.258, -3.772, 5.337], [-3.776, -6.291, 5.345], [-6.288, -8.815, 5.343], [-3.77, -8.813, 5.34], [-3.786, -3.773, 5.34], [-3.782, -1.264, 5.335], [-6.295, -6.293, 5.34], [-1.245, 0.001, 6.234], [-3.766, -7.554, 6.233], [-3.792, -2.518, 6.232], [-1.262, -2.517, 6.233], [-6.292, -10.078, 6.228], [-1.262, -5.032, 6.228], [-6.284, -7.553, 6.229], [-3.789, -5.031, 6.233], [-2.534, -2.519, 7.095], [-5.026, -10.064, 7.099], [-2.532, -5.041, 7.106], [-5.025, -7.539, 7.117], [-2.497, -7.569, 7.122], [-7.535, -10.068, 7.14], [-5.048, -2.522, 7.142], [-5.048, -5.034, 7.138], [-2.527, -1.279, 7.974], [-2.557, -3.751, 7.982], [-2.504, -6.327, 7.998], [-5.016, -8.782, 7.99], [-5.024, -1.249, 8.033], [-5.04, -6.284, 8.042], [-5.071, -3.791, 8.046], [-2.472, -8.822, 8.057], [-3.749, -1.257, 8.862], [-1.262, -1.284, 8.847], [-3.74, -8.826, 8.848], [-6.31, -6.292, 8.867], [-1.34, -3.79, 8.86], [-3.827, -3.75, 8.873], [-3.764, -6.314, 8.876], [-6.211, -8.795, 8.899], [-2.354, -0.014, 10.142], [-2.634, -5.025, 10.151], [-1.497, -2.552, 10.332], [-3.574, -7.607, 10.366], [-4.177, -2.398, 10.701], [-5.973, -7.334, 10.788], [-7.226, -9.723, 12.393], [-5.697, -4.573, 12.478], [-4.673, -8.882, 12.551], [-3.28, -3.942, 12.6], [-3.195, -6.588, 12.871], [-2.043, -1.547, 12.876], [-5.795, -7.254, 14.411], [-4.552, -2.277, 14.383], [-5.796, -9.949, 14.66], [-4.48, -4.942, 14.794], [-3.288, -9.16, 15.088], [-1.97, -4.196, 15.102], [-3.262, -6.578, 16.509], [-1.967, -1.543, 16.376], [-4.527, -0.835, 16.736], [-5.786, -5.793, 16.949], [-5.776, -8.473, 17.12], [-4.459, -3.5, 17.156]]}}, {"contact_face": "(310)", "contact_strains_percent": [-0.1, -3.8], "area_angstrom2": 50.7, "formula": "C144Hf24N16Ni12", "electron_barrier_eV": 3.01, "hole_barrier_eV": 2.28, "interface_energy_J_per_m2": 1.58, "k_mesh": [6, 4, 1], "largest_force_eV_per_angstrom": 0.337, "relaxation_settled": true, "thickest_mixed_layer_angstrom": 0.0, "contact_atoms": 36, "contact_atoms_over_3.6_angstrom_from_the_semiconductors": 24, "structure_from_the_learned_potential": {"lattice_angstrom": [[-5.035, 0.0, 0.0], [-2.518, -10.071, 0.0], [-0.0, 3.631, 30.376]], "species": ["Hf", "Hf", "Ni", "Ni", "Hf", "Hf", "Hf", "Ni", "Ni", "Hf", "Hf", "Hf", "N", "N", "N", "N", "N", "N", "N", "N", "C", "C", "C", "C", "C", "C", "C", "C", "C", "C", "C", "C", "C", "C", "C", "C", "C", "C", "C", "C", "C", "C", "C", "C", "C", "C", "C", "C", "C", "C", "C", "C", "C", "C", "C", "C", "C", "C", "C", "C", "C", "C", "C", "C", "C", "C", "C", "C", "C", "C", "C", "C", "C", "C", "C", "C", "C", "C", "C", "C", "C", "C", "C", "C", "C", "C", "C", "C", "C", "C", "C", "C", "C", "C", "C", "C", "C", "C", "C", "C", "C", "C", "C", "C", "C", "C", "C", "C", "C", "C", "C", "C", "C", "C", "C", "C", "C", "C", "C", "C", "C", "C", "C", "C", "C", "C", "C", "C", "C", "C", "C", "C", "C", "C", "C", "C", "C", "C", "C", "C", "C", "C", "C", "C", "C", "C", "C", "C", "C", "C", "C", "C", "C", "C", "C", "C", "C", "C", "C", "C", "C", "C", "C", "C", "N", "N", "N", "N", "N", "N", "N", "N", "Hf", "Hf", "Hf", "Ni", "Ni", "Hf", "Hf", "Hf", "Ni", "Ni", "Hf", "Hf", "Hf", "Hf", "Ni", "Ni", "Hf", "Hf", "Hf", "Hf", "Ni", "Ni", "Hf", "Hf"], "cartesian_positions_angstrom": [[-5.031, -9.81, -12.014], [-5.028, -6.476, -11.889], [-1.216, -2.193, -11.525], [-3.806, -2.195, -11.524], [-2.511, -7.816, -11.375], [-2.513, -4.56, -11.254], [-5.031, -0.308, -10.133], [-6.298, -6.212, -9.447], [-3.762, -6.211, -9.447], [-5.03, -3.814, -9.392], [-2.512, -1.65, -9.344], [-5.028, -8.549, -9.341], [-3.804, -10.07, -8.042], [-6.26, -10.068, -8.047], [-3.801, -5.032, -7.943], [-6.286, -7.491, -7.955], [-6.27, -5.027, -7.944], [-3.777, -7.488, -7.95], [-3.791, -2.575, -7.929], [-1.23, -2.564, -7.924], [-2.512, -10.077, -7.19], [-2.516, -0.012, -7.145], [-2.518, -5.027, -7.137], [-2.512, -7.546, -7.143], [-5.026, -2.509, -7.096], [-2.512, -2.576, -7.078], [-5.035, -5.05, -7.077], [-5.034, -7.508, -7.081], [-2.514, -8.821, -6.27], [-5.034, -1.254, -6.239], [-2.502, -1.272, -6.233], [-2.523, -6.295, -6.231], [-5.038, -8.809, -6.227], [-2.512, -3.805, -6.201], [-5.035, -3.774, -6.199], [-5.03, -6.284, -6.189], [-6.296, -8.826, -5.349], [-3.762, -1.257, -5.357], [-3.771, -8.818, -5.356], [-1.256, -1.251, -5.341], [-6.299, -6.286, -5.335], [-3.771, -6.287, -5.323], [-3.777, -3.776, -5.327], [-1.252, -3.783, -5.321], [-6.302, -7.555, -4.455], [-6.301, -10.08, -4.455], [-3.774, -2.514, -4.443], [-1.258, -2.518, -4.443], [-3.775, -5.029, -4.44], [-3.772, -10.067, -4.454], [-3.771, -7.557, -4.451], [-1.262, -5.037, -4.439], [-5.036, -10.071, -3.561], [-5.036, -7.553, -3.561], [-5.036, -5.036, -3.561], [-2.518, -10.071, -3.561], [-2.518, -7.553, -3.561], [-2.518, -5.036, -3.561], [-2.518, -2.518, -3.561], [-5.036, -2.518, -3.561], [-5.036, -8.812, -2.67], [-5.036, -6.294, -2.67], [-5.036, -3.777, -2.67], [-2.518, -8.812, -2.67], [-2.518, -6.294, -2.67], [-2.518, -3.777, -2.67], [-2.518, -1.259, -2.67], [-5.036, -1.259, -2.67], [-1.259, -1.259, -1.78], [-3.777, -8.812, -1.78], [-3.777, -6.294, -1.78], [-3.777, -1.259, -1.78], [-6.294, -8.812, -1.78], [-6.294, -6.294, -1.78], [-1.259, -3.777, -1.78], [-3.777, -3.777, -1.78], [-3.777, -10.071, -0.89], [-3.777, -7.553, -0.89], [-3.777, -5.036, -0.89], [-3.777, 0.0, -0.89], [-6.294, -7.553, -0.89], [-6.294, -5.036, -0.89], [-1.259, -2.518, -0.89], [-3.777, -2.518, -0.89], [-5.036, -2.518, 0.0], [-2.518, -10.071, 0.0], [-2.518, -7.553, 0.0], [-2.518, -2.518, 0.0], [-5.036, -10.071, 0.0], [-5.036, -7.553, 0.0], [-5.036, -5.036, 0.0], [-2.518, -5.036, 0.0], [-5.036, -1.259, 0.89], [-2.518, -8.812, 0.89], [-2.518, -6.294, 0.89], [-2.518, -1.259, 0.89], [-5.036, -8.812, 0.89], [-5.036, -6.294, 0.89], [-5.036, -3.777, 0.89], [-2.518, -3.777, 0.89], [-3.777, -3.777, 1.78], [-3.777, -1.259, 1.78], [-6.294, -8.812, 1.78], [-1.259, -3.777, 1.78], [-1.259, -1.259, 1.78], [-3.777, -8.812, 1.78], [-3.777, -6.294, 1.78], [-6.294, -6.294, 1.78], [-3.777, -2.518, 2.67], [-6.294, -10.071, 2.67], [-6.294, -7.553, 2.67], [-1.259, -2.518, 2.67], [-3.777, -10.071, 2.67], [-3.777, -7.553, 2.67], [-3.777, -5.036, 2.67], [-1.259, -5.036, 2.67], [-2.518, -5.036, 3.561], [-2.518, -2.518, 3.561], [-5.036, -10.071, 3.561], [-5.036, -5.036, 3.561], [-5.036, -2.518, 3.561], [-2.518, -10.071, 3.561], [-2.518, -7.553, 3.561], [-5.036, -7.553, 3.561], [-5.036, -3.776, 4.436], [-5.038, -6.299, 4.448], [-2.522, -3.774, 4.438], [-2.52, -6.298, 4.446], [-5.037, -1.254, 4.451], [-2.526, -1.257, 4.448], [-2.523, -8.813, 4.449], [-5.037, -8.814, 4.455], [-3.782, -3.774, 5.324], [-1.258, -3.771, 5.318], [-6.297, -6.293, 5.335], [-3.779, -6.297, 5.332], [-3.782, -1.247, 5.345], [-6.303, -8.808, 5.341], [-1.263, -1.259, 5.336], [-3.775, -8.823, 5.348], [-3.781, -5.032, 6.204], [-6.297, -5.024, 6.208], [-1.254, -2.522, 6.222], [-3.789, -2.517, 6.214], [-3.778, -7.562, 6.228], [-6.3, -7.559, 6.237], [-6.304, -10.055, 6.246], [-3.777, -10.075, 6.249], [-2.524, -5.019, 7.073], [-2.524, -2.524, 7.068], [-5.037, -5.001, 7.092], [-5.041, -10.079, 7.125], [-5.038, -7.547, 7.114], [-5.035, -2.519, 7.12], [-2.526, -7.563, 7.13], [-5.039, 0.011, 7.164], [-2.518, -1.308, 7.973], [-2.517, -3.752, 7.963], [-5.035, -6.239, 7.958], [-2.513, -6.292, 7.97], [-5.036, -3.779, 8.025], [-5.034, -8.802, 8.036], [-5.034, -1.268, 8.037], [-2.514, -8.806, 8.084], [-3.754, -6.234, 8.808], [-6.315, -6.235, 8.814], [-1.283, -3.778, 8.832], [-3.753, -3.78, 8.831], [-1.263, -1.317, 8.841], [-3.769, -1.321, 8.844], [-3.808, -8.81, 8.938], [-6.262, -8.804, 8.942], [-2.512, -0.26, 10.234], [-5.03, -7.163, 10.232], [-2.514, -4.999, 10.284], [-1.249, -2.599, 10.334], [-3.784, -2.6, 10.336], [-2.513, -8.499, 11.035], [-5.033, -4.245, 12.142], [-5.03, -1.0, 12.266], [-6.326, -6.613, 12.418], [-3.737, -6.613, 12.42], [-2.512, -2.334, 12.782], [-5.03, -9.066, 12.907], [-2.513, -4.952, 14.153], [-2.514, -8.338, 14.355], [-1.262, -0.622, 14.677], [-3.76, -0.621, 14.679], [-5.032, -2.979, 14.825], [-5.031, -6.348, 14.879], [-5.031, -8.9, 16.395], [-2.514, -2.198, 16.437], [-3.778, -4.554, 16.59], [-1.242, -4.552, 16.59], [-2.512, -6.91, 16.916], [-5.031, -0.226, 17.118]]}, "structure_relaxed_in_r2scan": {"lattice_angstrom": [[-5.035, 0.0, 0.0], [-2.518, -10.071, 0.0], [0.011, 3.919, 30.412]], "species": ["Hf", "Hf", "Ni", "Ni", "Hf", "Hf", "Hf", "Ni", "Ni", "Hf", "Hf", "Hf", "N", "N", "N", "N", "N", "N", "N", "N", "C", "C", "C", "C", "C", "C", "C", "C", "C", "C", "C", "C", "C", "C", "C", "C", "C", "C", "C", "C", "C", "C", "C", "C", "C", "C", "C", "C", "C", "C", "C", "C", "C", "C", "C", "C", "C", "C", "C", "C", "C", "C", "C", "C", "C", "C", "C", "C", "C", "C", "C", "C", "C", "C", "C", "C", "C", "C", "C", "C", "C", "C", "C", "C", "C", "C", "C", "C", "C", "C", "C", "C", "C", "C", "C", "C", "C", "C", "C", "C", "C", "C", "C", "C", "C", "C", "C", "C", "C", "C", "C", "C", "C", "C", "C", "C", "C", "C", "C", "C", "C", "C", "C", "C", "C", "C", "C", "C", "C", "C", "C", "C", "C", "C", "C", "C", "C", "C", "C", "C", "C", "C", "C", "C", "C", "C", "C", "C", "C", "C", "C", "C", "C", "C", "C", "C", "C", "C", "C", "C", "C", "C", "C", "C", "N", "N", "N", "N", "N", "N", "N", "N", "Hf", "Hf", "Hf", "Ni", "Ni", "Hf", "Hf", "Hf", "Ni", "Ni", "Hf", "Hf", "Hf", "Hf", "Ni", "Ni", "Hf", "Hf", "Hf", "Hf", "Ni", "Ni", "Hf", "Hf"], "cartesian_positions_angstrom": [[-5.034, -9.921, -12.052], [-5.033, -6.44, -11.891], [-1.199, -2.322, -11.475], [-3.837, -2.32, -11.478], [-2.516, -7.826, -11.459], [-2.52, -4.587, -11.31], [-5.035, -0.311, -10.172], [-6.31, -6.203, -9.494], [-3.759, -6.202, -9.495], [-5.037, -3.831, -9.388], [-2.517, -1.617, -9.366], [-5.034, -8.528, -9.405], [-3.792, -10.073, -8.069], [-6.277, -10.072, -8.068], [-3.807, -5.025, -7.953], [-6.276, -7.51, -7.959], [-6.267, -5.024, -7.953], [-3.79, -7.512, -7.959], [-3.79, -2.554, -7.93], [-1.245, -2.554, -7.929], [-2.518, -10.066, -7.203], [-2.517, -0.005, -7.167], [-2.52, -5.019, -7.144], [-2.515, -7.542, -7.156], [-5.034, -2.507, -7.088], [-2.518, -2.568, -7.08], [-5.037, -5.059, -7.078], [-5.033, -7.508, -7.085], [-2.517, -8.814, -6.274], [-5.03, -1.239, -6.248], [-2.517, -1.266, -6.238], [-2.517, -6.285, -6.242], [-5.037, -8.808, -6.244], [-2.518, -3.794, -6.209], [-5.036, -3.782, -6.199], [-5.036, -6.291, -6.189], [-6.297, -8.811, -5.36], [-3.772, -1.25, -5.343], [-3.775, -8.812, -5.364], [-1.258, -1.245, -5.349], [-6.3, -6.291, -5.333], [-3.771, -6.295, -5.335], [-3.777, -3.786, -5.325], [-1.259, -3.783, -5.325], [-6.3, -7.552, -4.453], [-6.297, -10.063, -4.456], [-3.778, -2.519, -4.45], [-1.258, -2.514, -4.453], [-3.773, -5.042, -4.44], [-3.774, -10.062, -4.456], [-3.771, -7.556, -4.453], [-1.262, -5.037, -4.44], [-5.036, -10.071, -3.561], [-5.036, -7.553, -3.561], [-5.036, -5.036, -3.561], [-2.518, -10.071, -3.561], [-2.518, -7.553, -3.561], [-2.518, -5.036, -3.561], [-2.518, -2.518, -3.561], [-5.036, -2.518, -3.561], [-5.036, -8.812, -2.67], [-5.036, -6.294, -2.67], [-5.036, -3.777, -2.67], [-2.518, -8.812, -2.67], [-2.518, -6.294, -2.67], [-2.518, -3.777, -2.67], [-2.518, -1.259, -2.67], [-5.036, -1.259, -2.67], [-1.259, -1.259, -1.78], [-3.777, -8.812, -1.78], [-3.777, -6.294, -1.78], [-3.777, -1.259, -1.78], [-6.294, -8.812, -1.78], [-6.294, -6.294, -1.78], [-1.259, -3.777, -1.78], [-3.777, -3.777, -1.78], [-3.777, -10.071, -0.89], [-3.777, -7.553, -0.89], [-3.777, -5.036, -0.89], [-3.777, 0.0, -0.89], [-6.294, -7.553, -0.89], [-6.294, -5.036, -0.89], [-1.259, -2.518, -0.89], [-3.777, -2.518, -0.89], [-5.036, -2.518, 0.0], [-2.518, -10.071, 0.0], [-2.518, -7.553, 0.0], [-2.518, -2.518, 0.0], [-5.036, -10.071, 0.0], [-5.036, -7.553, 0.0], [-5.036, -5.036, 0.0], [-2.518, -5.036, 0.0], [-5.036, -1.259, 0.89], [-2.518, -8.812, 0.89], [-2.518, -6.294, 0.89], [-2.518, -1.259, 0.89], [-5.036, -8.812, 0.89], [-5.036, -6.294, 0.89], [-5.036, -3.777, 0.89], [-2.518, -3.777, 0.89], [-3.777, -3.777, 1.78], [-3.777, -1.259, 1.78], [-6.294, -8.812, 1.78], [-1.259, -3.777, 1.78], [-1.259, -1.259, 1.78], [-3.777, -8.812, 1.78], [-3.777, -6.294, 1.78], [-6.294, -6.294, 1.78], [-3.777, -2.518, 2.67], [-6.294, -10.071, 2.67], [-6.294, -7.553, 2.67], [-1.259, -2.518, 2.67], [-3.777, -10.071, 2.67], [-3.777, -7.553, 2.67], [-3.777, -5.036, 2.67], [-1.259, -5.036, 2.67], [-2.518, -5.036, 3.561], [-2.518, -2.518, 3.561], [-5.036, -10.071, 3.561], [-5.036, -5.036, 3.561], [-5.036, -2.518, 3.561], [-2.518, -10.071, 3.561], [-2.518, -7.553, 3.561], [-5.036, -7.553, 3.561], [-5.036, -3.776, 4.44], [-5.034, -6.3, 4.453], [-2.516, -3.774, 4.441], [-2.516, -6.297, 4.448], [-5.034, -1.256, 4.451], [-2.519, -1.254, 4.454], [-2.516, -8.814, 4.457], [-5.033, -8.814, 4.458], [-3.779, -3.782, 5.322], [-1.255, -3.78, 5.325], [-6.295, -6.302, 5.342], [-3.772, -6.297, 5.339], [-3.782, -1.257, 5.346], [-6.294, -8.808, 5.351], [-1.253, -1.26, 5.342], [-3.774, -8.812, 5.355], [-3.776, -5.032, 6.216], [-6.294, -5.032, 6.216], [-1.252, -2.524, 6.218], [-3.786, -2.526, 6.215], [-3.773, -7.557, 6.245], [-6.292, -7.561, 6.25], [-6.294, -10.065, 6.248], [-3.774, -10.071, 6.249], [-2.517, -5.035, 7.091], [-2.52, -2.525, 7.071], [-5.035, -5.017, 7.098], [-5.035, -10.077, 7.132], [-5.031, -7.551, 7.132], [-5.035, -2.522, 7.128], [-2.517, -7.576, 7.148], [-5.034, 0.0, 7.161], [-2.515, -1.309, 7.973], [-2.516, -3.753, 7.968], [-5.033, -6.246, 7.967], [-2.514, -6.307, 7.984], [-5.035, -3.79, 8.03], [-5.034, -8.811, 8.059], [-5.033, -1.269, 8.048], [-2.514, -8.824, 8.1], [-3.763, -6.256, 8.82], [-6.302, -6.255, 8.822], [-1.285, -3.793, 8.843], [-3.748, -3.794, 8.842], [-1.273, -1.304, 8.85], [-3.758, -1.307, 8.85], [-3.792, -8.812, 8.961], [-6.274, -8.808, 8.963], [-2.517, -0.289, 10.295], [-5.033, -7.197, 10.256], [-2.514, -4.984, 10.277], [-1.241, -2.614, 10.384], [-3.792, -2.615, 10.385], [-2.515, -8.505, 11.068], [-5.031, -4.234, 12.198], [-5.035, -0.994, 12.351], [-6.35, -6.501, 12.367], [-3.713, -6.503, 12.37], [-2.518, -2.384, 12.782], [-5.034, -8.972, 12.945], [-2.515, -4.971, 14.308], [-2.512, -8.213, 14.363], [-1.272, -0.56, 14.696], [-3.755, -0.563, 14.697], [-5.029, -2.918, 14.83], [-5.029, -6.27, 14.868], [-5.027, -8.716, 16.433], [-2.51, -1.998, 16.474], [-3.784, -4.353, 16.604], [-1.232, -4.356, 16.606], [-2.509, -6.775, 16.94], [-5.023, 0.058, 16.993]]}}], "run_times": ["structure search with the learned potential PET-MAD, 2 runs (196 atoms): 2,058 to 2,136 s each on 16 vCPUs (AMD EPYC).", "r²SCAN relaxation in our DFT code, 2 runs (196 atoms): 702 to 764 s each on 16 vCPUs (AMD EPYC).", "r²SCAN single point in our DFT code, 2 runs (196 atoms): 1,168 to 1,372 s each on 16 vCPUs (AMD EPYC)."]}